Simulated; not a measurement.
{"formula": "SrGa3(BO3)4", "space_group": "R32", "property": "surface energy and work function", "of": {"face": "(1 0 -1 1)", "terminations": ["half a plane of O, with O at 0.17 Å and Ga at 0.51 Å beneath it as cut", "half a plane of O, with O at 0.73 Å, O at 1.49 Å and B at 1.67 Å beneath it as cut"]}, "method": {"name": "r²SCAN on a slab", "program": "dft", "known_error": "In our r²SCAN tests on four faces of Fe and Ni, work functions were 0.25 to 1.0 eV too low, and Fe's mean surface energy matched measurement; other magnets' are untested."}, "notes": ["The slab was started in the crystal's magnetic order, and no other was tried at the face.", "The surface stress is rough: in our test on one face of a metal, it went from 0.8 to 1.9 N/m with the mesh and the thickness.", "The cut leaves half of one plane on each side, and a face that ends in a whole plane can have very different values.", "The cut breaks 8.4 Ga–O (1.91 to 2.02 Å), 2.8 Sr–O (2.47 Å) and 1.4 B–O (1.38 Å) bonds per nm², for the two new faces together.", "The slab's two sides differ, so its energy and stress are their means, and any pair of numbers is in the order of the terminations.", "The slab is bare and stoichiometric. A learned potential (PET-OMat) chose its cut and starting positions, from which r²SCAN relaxed it, with its middle held. A reconstruction may have been missed, and no other thickness was tried.", "The remaining notes are on the crystal's structure and ground state.", "Without a U, r²SCAN can turn an insulating oxide or halide with moments into a metal.", "r²SCAN can give a metal moments that are too large, or that the real one lacks, and can choose the wrong order."], "caution": "Some of these results are doubtful; see the notes after them.", "structure": {"cell": {"a": 9.497, "c": 7.665}, "sites": [["Sr", "3a", 0, 0, 0], ["Ga", "9d", 0.5547, 0, 0], ["B", "3b", 0, 0, 0.5], ["B", "9e", 0.442, 0, 0.5], ["O", "9e", 0.5889, 0, 0.5], ["O", "9e", 0.855, 0, 0.5], ["O", "18f", 0.0302, 0.2204, 0.1944]], "relaxed_in": "r²SCAN", "starting_structure": "a calculated one from the Alexandria database", "slab": {"atoms": 80, "thickness_A": 11.2, "surface_cell": {"a": 7.5, "b": 9.5, "gamma": 90.0}}}, "values": {"mean_surface_energy_J_per_m2": 0.53, "work_function_eV": null, "mean_tensile_surface_stress_averaged_over_directions_N_per_m": 1.4, "outer_atoms_move_out_from_slab_middle_A": [{"O": 0.12}, {"O": -0.15}]}, "ground_state": {"method": "r²SCAN", "program": "dft", "energy_above_hull_meV_per_atom": 84, "magnetic_order": "ferromagnetic", "kind_of_order_is_decided_in_this_method": false}, "notes_on_the_results": {"notes": ["Those differ slightly, which adds to the error of any difference between the runs, and can by itself fail a check.", "The crystal has next to no gap, but the slab has one of 0.48 eV, and its Fermi level is taken at the middle of that. So its levels are unreliable, and aren't given as values.", "By its gap, even the slab's middle seems to have lost the crystal's carriers. So the surface energy and stress may depend on the slab's thickness, and needn't be a thick crystal's.", "Relaxing forms new O–O bonds of 1.34 Å.", "It moves B atoms by up to 2.0 Å, so the values are of a face that has rearranged, and may no longer end as it was cut.", "Another cut of this face gives 0.63 J/m², as the mean of its two sides.", "The remaining notes are on the crystal's structure and ground state.", "The magnetic order is undecided, since a rougher run with opposed spins, which are slight within the atomic spheres, ended near or below parallel spins and wasn't followed up.", "The ground state's Fermi level lies about 0.2 eV below a gap of about 5.2 eV, with 1 hole between them for every 20 atoms. A functional without exact exchange, or a high symmetry, can spread out a carrier that the real crystal traps."]}, "run_times": {"this_property": ["The learned potential PET-OMat, first guess at the structure, which DFT may not use (20 atoms): 12 s on 4 vCPUs (Intel Xeon).", "The learned potential PET-OMat, screening and relaxations of candidate slabs, 4 runs: from 1.7 min (at most 96 atoms, 1 face) to 20 min (at most 200 atoms, 7 faces) on 16 vCPUs, summing to 31 min.", "r²SCAN relaxation in a fixed cell (80 atoms, 20 k-points, spin-polarised, cell with vacuum, 23 steps): 72 min on 16 vCPUs (AMD EPYC).", "r²SCAN single point, 9 runs (spin-polarised): from 90 s (20 atoms, 1,008 k-points) to 9.3 min (80 atoms, 48 k-points, cell with vacuum) on 16 vCPUs, summing to 31 min.", "r²SCAN single point with band energies (80 atoms, 48 k-points, bands at 17 k-points, spin-polarised, cell with vacuum): 7.2 min on 16 vCPUs (Intel Xeon).", "r²SCAN relaxation in a fixed cell, 4 runs (spin-polarised, cell with vacuum): from 2.4 min (60 atoms, 24 k-points, 8 steps) to 4.5 min (40 atoms, 36 k-points, 6 steps) on 16 vCPUs, summing to 14 min.", "Together these used 41 vCPU-hours.", "These runs were for 5 cuts of its faces together."]}}